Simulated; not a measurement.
{"formula": "C30H18N6O4S12", "space_group": "P-1", "property": "refractive index and optical absorption", "method": {"name": "r²SCAN+rVV10 by independent particles, moved to HSE06's gap, without excitons, local fields, phonons or spin–orbit coupling", "program": "dft", "known_error": "In our tests on three crystals of molecules or rare-gas atoms the refractive index was 6 to 9% too high, partly because their relaxed cells are denser than the measured ones."}, "notes": ["The onsets rest on HSE06's gap, which is too narrow in such crystals, and leave out excitons, which lower a real edge and so take back much of that error, or reverse it. In our two tests, that gap lay 0.3 and 0.4 eV above the measured edge of absorption.", "Coordinates of k are in the reciprocal axes of the conventional cell."], "caution": "Some of these results are doubtful; see the notes after them.", "values": {"refractive_index_at_long_wavelengths": 2.05, "electronic_permittivity": 4.22, "refractive_index_at_589_nm": 2.51, "refractive_index_at_589_nm_by_polarisation": {"along b": 1.86, "at 6° from c": 2.3, "nearly perpendicular to the bc plane": 3.19}, "birefringence_at_long_wavelengths": 0.582, "birefringence_at_589_nm": 1.326, "abbe_number": null, "onset_of_direct_absorption_at_1_per_μm_eV": 2.1, "onset_above_band_gap_eV": 1.04, "onset_of_direct_absorption_at_10_per_μm_eV": 2.19, "direct_absorption_at_589_nm_per_μm": 1.1, "efficiency_of_an_ideal_solar_cell_0.5_μm_thick_by_direct_absorption_percent": 11.7}, "structure": {"cell": {"a": 9.623, "b": 10.22, "c": 10.485, "alpha": 93.12, "beta": 114.59, "gamma": 110.49}, "sites": [["C", "2i", 0.0387, 0.1809, 0.1412], ["C", "2i", 0.0609, 0.8443, 0.6624], ["C", "2i", 0.1364, 0.2083, 0.0744], ["C", "2i", 0.1577, 0.5352, 0.8392], ["C", "2i", 0.2026, 0.8908, 0.7897], ["C", "2i", 0.2129, 0.5665, 0.9843], ["C", "2i", 0.2496, 0.9557, 0.5298], ["C", "2i", 0.2575, 0.2556, 0.897], ["C", "2i", 0.3587, 0.6859, 0.3575], ["C", "2i", 0.3725, 0.528, 0.5238], ["C", "2i", 0.383, 0.9169, 0.6388], ["C", "2i", 0.394, 0.2967, 0.0278], ["C", "2i", 0.4271, 0.593, 0.4272], ["C", "2i", 0.4354, 0.6407, 0.9467], ["C", "2i", 0.4484, 0.4278, 0.5996], ["H", "2i", 0.0333, 0.483, 0.7498], ["H", "2i", 0.1474, 0.5505, 0.0478], ["H", "2i", 0.2516, 0.9445, 0.4265], ["H", "2i", 0.2624, 0.2673, 0.7967], ["H", "2i", 0.2671, 0.0652, 0.5659], ["H", "2i", 0.292, 0.5634, 0.7169], ["H", "2i", 0.3555, 0.8038, 0.6069], ["H", "2i", 0.4633, 0.6597, 0.1579], ["H", "2i", 0.5063, 0.9839, 0.6502], ["O", "2i", 0.2693, 0.5515, 0.5524], ["O", "2i", 0.3953, 0.368, 0.6803], ["N", "2i", 0.3031, 0.7616, 0.2967], ["N", "2i", 0.297, 0.5817, 0.8183], ["N", "2i", 0.3842, 0.632, 0.0485], ["S", "2i", 0.0404, 0.8313, 0.4881], ["S", "2i", 0.0627, 0.1822, 0.8873], ["S", "2i", 0.1275, 0.2024, 0.3283], ["S", "2i", 0.18, 0.8918, 0.9479], ["S", "2i", 0.3538, 0.2621, 0.1742], ["S", "2i", 0.41, 0.9575, 0.8201]], "relaxed_in": "r²SCAN+rVV10", "starting_structure": "a measured one from the Crystallography Open Database"}, "ground_state": {"method": "r²SCAN+rVV10", "program": "dft", "energy_above_hull_meV_per_atom": 295, "magnetic_order": "none"}, "notes_on_the_results": {"notes": ["Every transition is moved up by 0.67 eV, which makes the least direct gap 1.08 eV, as in HSE06. That is also its band gap, to within 0.02 eV.", "The transition across r²SCAN+rVV10's least direct gap, at a point near k = (0.33, 0.17, −0.56), is forbidden or nearly so: its Kane energy 2|p|²/m is under 0.01 eV. The first transition at that point whose mean Kane energy is 1 eV or more lies 2.58 eV higher.", "Direct absorption that is under 1 per μm, but can still matter in a thick piece, begins at the least direct gap of 1.08 eV.", "Some polarisation reaches 1 per μm at 1.08 eV, but from 1.35 to 2.09 eV none does, and only at 2.19 eV do they all. The first polarisation lies at 30° from c and the last at 27° from c, 40° apart. In between, the strongest absorption falls back to 0.00 per μm, at 1.62 eV.", "Up to 8 eV, the mean ε₂, smoothed by 0.1 eV, has 5 peaks, of which the lowest in energy and the most prominent are 2.1 at 2.3 eV, 4.5 at 3.6 eV, 4.6 at 4.5 eV and 2.0 at 5.5 eV.", "Light of 589 nm lies above the direct gap, so the index there is the real part of a complex one, which we haven't tested and which can change fast with the wavelength. The mean index doesn't rise from 656 nm to 486, where it is 2.23 and 2.00, so it has no Abbe number.", "Sunlight (AM1.5G) offers 45.1 mA/cm² above the band gap of 1.06 eV, of which a film 500 nm thick on a mirror, with no reflection at its front, absorbs 17.1. With only the radiative loss of a perfect absorber with that gap, a film's efficiency would be 11.7%. That is as uncertain as the absorption near the edge.", "The shift exceeds the gap that it corrects, so the strength of the absorption near the edge is uncertain. Local fields, which are strong in a molecule or a molecular ion, would lower the index most along its bonds, and can halve the birefringence, though they hardly changed a carbonate's.", "A weaker band lies below the main absorption, and the onset at 1 per μm may be either's.", "The remaining notes are on the crystal's structure and ground state.", "In r²SCAN+rVV10, a gap as narrow as this crystal's is often half the real one, or less."]}, "run_times": {"this_property": ["HSE06 single point with band energies (70 atoms, 8 k-points, bands at 5 k-points): 24 s on 32 vCPUs (AMD EPYC).", "r²SCAN+rVV10 single point with independent-particle optics (70 atoms, 48 k-points, 323 bands, k·p interpolation between the k-points): 62 s on 16 vCPUs (AMD EPYC).", "r²SCAN+rVV10 single point with independent-particle optics (70 atoms, 48 k-points, 1 k-point for the optics, 79 empty bands): 42 s on 16 vCPUs (AMD EPYC).", "Together these used 41 vCPU-minutes."]}}